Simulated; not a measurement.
{"formula": "EuHg3", "space_group": "P6_3/mmc", "property": "Mössbauer parameters", "of": {"nucleus": "151Eu"}, "method": {"name": "r²SCAN", "program": "dft", "known_error": "In our tests its isomer shifts missed 26 measured ones by 1.3 mm/s on average, of a range of 14."}, "notes": ["The parameters are for atoms at rest. Velocities are for the γ ray of 21.54 keV. The coupling is eQVzz, for the ground level's tabulated quadrupole moment Q of +903 mb (Stone, IAEA, INDC(NDS)-0833, 2021).", "The isomer shift is against EuF₃, from the density at the nucleus by a straight line that is fitted to the measured shifts of 26 sites. It spreads the shifts of Eu(II) about half as widely again as they are measured. For Eu(III) it has held only in oxides and a fluoride. Beside Cl and Br, r²SCAN left that ion partly divalent, and its shift 4 mm/s too low. We haven't compared this nucleus's calculated couplings with measured ones.", "Spin–orbit coupling is left out, which can move the gradients at and beside Eu and Hg. In our tests it moved some heavy elements' by next to nothing, and Bi's in Bi₂Se₃ by over half.", "The gradients are those of the magnetic state, whose order, uneven filling of the orbitals or slight distortion can give a site a gradient or an asymmetry that the structure's symmetry forbids.", "In a metal, Eu that is really trivalent or of intermediate valence can come out too nearly divalent, with a shift that is several mm/s too low.", "The remaining notes are on the crystal's structure and ground state.", "r²SCAN puts Eu's filled 4f levels too high, which narrows the gap of a compound of divalent Eu or closes it, and its volume can be 5% too small.", "r²SCAN can choose the wrong magnetic order in a metal."], "caution": "Some of these results are doubtful; see the notes after them.", "structure": {"cell": {"a": 6.841, "c": 5.122}, "sites": [["Eu", "2c", "1/3", "2/3", 0.25], ["Hg", "6h", 0.8407, 0.6814, 0.25]], "relaxed_in": "r²SCAN", "starting_structure": "a calculated one from the Materials Project"}, "values": {"sites": {"Eu": {"isomer_shift_mm_per_s": -10.1, "quadrupole_coupling_mm_per_s": 1.79, "Vzz_1e21_V_per_m2": 1.42, "asymmetry": 0, "Vzz_axis": "along c"}}}, "ground_state": {"method": "r²SCAN", "program": "dft", "energy_above_hull_meV_per_atom": 0, "magnetic_order": "antiferromagnetic"}, "notes_on_the_results": {"notes": ["At Eu, a coarser mesh of k-points changes the quadrupole coupling by 0.11 mm/s.", "No hyperfine field is given, since in our tests at Eu and Gd its contact part was 3 to 8 times the whole measured field."]}, "run_times": {"this_property": ["r²SCAN single point with electric field gradients, 2 runs (8 atoms, spin-polarised): 91 s (1,300 k-points) and 94 s (2,304 k-points) on 16 vCPUs (AMD EPYC)."]}}